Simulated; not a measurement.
{"formula": "MgZn2O3", "space_group": "Imm2", "property": "point defect", "of": {"defect": "Li on Mg's site"}, "method": {"name": "HSE06 supercell at one k-point, with the atoms held where r²SCAN left them after a search in PBEsol, and corrected for its size", "program": "VASP 6.6.1, with our DFT code for the band gap and the permittivities, and pydefect 0.10.1 for the correction", "known_error": "Only two deep acceptors' levels were checked, which were 0.06 and 0.13 eV deeper than measured; it binds localised holes less deeply than our study in r²SCAN, by up to 2 eV in the widest gaps."}, "notes": ["Charges from +3 to −1 were calculated, in a supercell of 54 atoms whose images lie 9.6 Å apart. There, at one mean-value k-point, away from Γ, VASP relaxed 14 defect structures with PBEsol, and then, with r²SCAN, the best at each charge that the defect held. A relaxation stops, often at its first step in the second functional, once it is predicted to gain under 4 meV more in the first or 8 meV in the second, and that gain is counted. One that runs out of steps may have up to 50 meV left. The size correction (after Kumagai and Oba) uses a static permittivity of 7.5 to 7.8 by axis.", "Only the nearest neighbours are listed, so longer bonds may be left out.", "The remaining notes are on the crystal's structure and ground state.", "The gap of an oxide of Zn, Cd, In or tetravalent Sn in r²SCAN is often half the real one."], "caution": "Some of these results are doubtful; see the notes after them.", "structure": {"cell": {"a": 3.231, "b": 9.662, "c": 4.536}, "sites": [["Mg", "2a", 0, 0, 0], ["Zn", "4d", 0, 0.3333, 0.9961], ["O", "2b", 0, 0.5, 0.7443], ["O", "4d", 0, 0.1656, 0.7481]], "relaxed_in": "r²SCAN", "starting_structure": "a calculated one from the Alexandria database"}, "values": {"host_band_gap_eV": 3.21, "stable_charges": [0, -1], "further_charges_may_be_stable": true, "transition_levels": [{"charges": "0/-1", "above_valence_band_eV": null, "below_conduction_band_eV": null}]}, "ground_state": {"method": "r²SCAN", "program": "our DFT code", "energy_above_hull_meV_per_atom": 47, "magnetic_order": "none"}, "notes_on_the_results": {"notes": ["VASP then ran HSE06 on two of the defect's structures and on the perfect cell, with the atoms held. Those are the states that were stable in r²SCAN or might become so, and the hybrid hasn't tested any other charge. The valence-band top is the perfect cell's highest level, moved by r²SCAN's step from its k-point to the true top, and the gap of 3.2 eV is HSE06's by our DFT code.", "As the Fermi level rises through the gap, the defect's charge goes from 0 to −1. (0/−1) isn't settled: at a charge of 0, the study in r²SCAN, with self-interaction taken out, traps its hole, and the hybrid binds it less than that study does, and by under 0.6 eV if at all, on a structure from that study. It isn't known whether the defect can turn positive.", "Counting from the valence-band top, the study from r²SCAN's energies, in the same gap, has (0/−1) at 0.89 eV. That study's energy at a charge of 0 isn't plain r²SCAN's, whose self-interaction tends to spread a carrier. The trapped hole's energy is taken from its orbital, as calculated in the same structure without that carrier.", "At a charge of −1, it has 4 O at 1.95 to 1.99 Å, where Mg had 4 O at 1.96 Å.", "With self-interaction taken out, the study in r²SCAN traps a hole 0.89 eV from the valence-band top, at a charge of 0. Methods can differ by half an eV or more on such a carrier, even on one structure.", "These further numbers aren't settled. A state at a charge of 0 isn't counted, since a carrier is bound less than in r²SCAN with its self-interaction taken out. If it is counted, then by HSE06's own states, at 0 and −1, (0/−1) lies 0.49 eV above the valence-band top.", "No starting structure put a second hole into the first one's distortion, so a state with two may lie lower than any here, which would deepen its level or add one.", "HSE06 often makes so wide a gap too narrow, by a few tenths of an eV or, in the widest, by over 2 eV, so levels may lie further from one edge or both than is given, and one just inside the true gap may be missed."]}, "run_times": {"this_property": ["Our DFT code, r²SCAN single point (6 atoms, 128 k-points): 6 s on 4 vCPUs (AMD EPYC).", "Our DFT code, HSE06 single point with band energies (6 atoms, 135 k-points, bands at 1 k-point): 20 s on 16 vCPUs (AMD EPYC).", "Our DFT code, r²SCAN single point with band energies (6 atoms, 243 k-points, bands at 4 k-points): 9 s on 4 vCPUs (AMD EPYC).", "Our DFT code, r²SCAN DFPT Γ-point phonons, permittivity and Born charges with their ground state (6 atoms, 192 k-points, further k-points of its own for the field's response): 48 s on 4 vCPUs (Intel Xeon 6975P-C).", "pydefect, finite-size charge corrections, 19 runs: 2 to 4 s each on 4 vCPUs, summing to 49 s.", "Its runs, timed or not, include those on the perfect crystal, and the semilocal search for the defect's structures."]}}